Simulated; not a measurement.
{"formula": "PbInSbBr6", "space_group": "P-31c", "property": "relaxed structure and formation energy", "method": {"name": "r²SCAN+rVV10", "program": "dft"}, "notes": ["A learned potential took the relaxation's first steps, and DFT finished it. No distortion of lower symmetry was looked for, except any that an order of spins or orbitals brings, so the crystal may be unstable against one.", "The values with spin–orbit coupling rest on a further run, with no atom moved. All the others leave it out. In our tests on four compounds of Pb, formation energies lay 0.12 eV per atom below measured enthalpies on average without the coupling, and 0.03 below with it.", "The hull is built from a list of measured and predicted phases of these elements, in the same method. Most of those were relaxed by a learned potential and then loosely by DFT, which in a few left the potential's cell as it was.", "Without spin–orbit coupling, which lowers free atoms of Tl, Pb, Bi and Po, the cohesive energy is too high.", "Our list of phases has no other structure of this formula, so none was compared.", "Without spin–orbit coupling, the gap in r²SCAN+rVV10 of a compound of Pb, Bi or Po can be far wider than the real one, as it is in PbTe and Bi₂Te₃.", "With spin–orbit coupling a gap in r²SCAN+rVV10 is usually too narrow, so it needn't be nearer the real one than the gap without."], "values": {"formation_energy_eV_per_atom": -0.767, "energy_above_hull_meV_per_atom": 130, "cohesive_energy_eV_per_atom": 2.7, "band_gap_eV": 1.62, "gap_is_direct": true, "least_direct_gap_eV": 1.62, "density_g_per_cm3": 4.66, "volume_Å3_per_atom": 36.58, "magnetic_order": "none", "formation_energy_with_spin_orbit_eV_per_atom": -0.729, "band_gap_with_spin_orbit_eV": 1.4, "least_direct_gap_with_spin_orbit_eV": 1.4, "dimensions_of_bonding": 3, "is_polar": false, "nearest_neighbours_Å": {"Sb–Br": 2.82, "Pb–Br": 3.03, "In–Br": 3.2}, "neighbours": {"Pb": "6 Br at 3.03 Å [PbBr₆ octahedron, angles 81 to 95°]", "In": "6 Br at 3.20 Å [InBr₆ octahedron, angles 87 to 93°]", "Sb": "6 Br at 2.82 Å [SbBr₆ octahedron, angles 88 to 95°]", "Br": "1 Sb at 2.82 Å, 1 Pb at 3.03 Å and 1 In at 3.20 Å"}, "lowest_mixture_of_other_formulas": [{"formula": "InBr3", "space_group": "C2/m", "share_of_atoms": 0.444, "formation_energy_eV_per_atom": -1.007, "structure_is_from": "the Materials Project"}, {"formula": "PbBr2", "space_group": "Pnma", "share_of_atoms": 0.333, "formation_energy_eV_per_atom": -1.055, "structure_is_from": "the Materials Project"}, {"formula": "SbBr3", "space_group": "Pnma", "share_of_atoms": 0.148, "formation_energy_eV_per_atom": -0.663, "structure_is_from": "the Materials Project"}, {"formula": "Sb", "share_of_atoms": 0.074}], "energy_above_that_mixture_meV_per_atom": 130}, "structure": {"cell": {"a": 7.47, "c": 13.626}, "sites": [["Pb", "2c", "1/3", "2/3", 0.25], ["In", "2b", 0, 0, 0], ["Sb", "2d", "2/3", "1/3", 0.25], ["Br", "12i", 0.0218, 0.3708, 0.6273]], "relaxed_in": "r²SCAN+rVV10", "before_relaxation": {"source": "a calculated one from the Alexandria database", "space_group": "P-31c", "cell": {"a": 7.585, "c": 14.291}, "sites": [["Pb", "2c", "1/3", "2/3", 0.25], ["In", "2b", 0, 0, 0], ["Sb", "2d", "2/3", "1/3", 0.25], ["Br", "12i", 0.0227, 0.3716, 0.6326]]}}, "notes_on_the_results": {"notes": ["Through its 6 Br, Pb shares edges with 3 Sb, and corners with 6 In. Through its 6 Br, In shares corners with 6 Pb and 6 Sb. Through its 6 Br, Sb shares edges with 3 Pb, and corners with 6 In.", "The formation energy is relative to fcc Pb, fcc In, rhombohedral Sb and solid Br₂.", "No moments survive from a start with parallel spins.", "The band gap is direct, at Γ. The conduction bands are as low at a point near k = (0.49, −0.22, 0.37), to within 0.01 eV. Here k is in the reciprocal axes of the conventional cell."], "on_the_method": {"known_error": "On compounds with a large volume per atom in our tests, it missed measured formation enthalpies by 0.06 eV per atom and volumes by 1.7% on average. Its competing phases and elements may have used any of our builds. Put on one zero, their energies agreed within 0.13 meV per atom in nine of ten, but about one magnetic run in fifty ended in another state."}}, "run_times": {"relaxation_and_ground_state": ["The learned potential PET-MAD, first guess at the structure, which DFT may not use (18 atoms): 13 s on 4 vCPUs (Intel Xeon).", "r²SCAN+rVV10 single point, 2 runs (18 atoms): 9 s (12 k-points) and 30 s (18 k-points, spin-polarised) on 4 vCPUs (Intel Xeon).", "r²SCAN+rVV10 relaxation, 2 runs (18 atoms): 7 s (75 k-points, 2 steps) and 8 s (18 k-points, 6 steps) on 16 vCPUs (Intel Xeon).", "r²SCAN+rVV10 single point with band energies, 3 runs (18 atoms, 18 k-points): from 6 s (bands at 15 k-points) to 11 s (bands at 28 k-points) on 16 vCPUs (Intel Xeon), summing to 26 s.", "r²SCAN+rVV10+SOC single point with band energies, 2 runs (18 atoms, 12 k-points): 12 s (bands at 10 k-points) and 26 s (with a search for the band edges over many further k-points) on 16 vCPUs (Intel Xeon).", "Together these used 25 vCPU-minutes."]}}